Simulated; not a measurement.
{"material": "amorphous SiO₂/largely crystalline HfO₂ with an oxide layer of 75% Gd and 25% Th", "family": "dipole layers between amorphous silica and largely crystalline hafnia", "design": {"dopant": "Gd", "codopant": "Th", "share": 25}, "added_cations_1e14_per_cm2": {"Gd": 5.44, "Th": 1.81}, "method": "Learned potentials made this structure. NEP89 quenched the two films, and PET-MAD relaxed them, and then, with every mass set to 25 u, melted the middle of the stack at 5000 K, held it at 3200 K for 4.5 ps, cooled it to 1400 K in 9 ps and then to 100 K, and relaxed it. r²SCAN in VASP at 420 eV (PAW, Γ point, dipole correction) then relaxed it for up to 12 steps, towards 0.12 eV/Å. Atoms tagged 0 stayed where the potentials put them, and those tagged 2 moved as one body. A threshold shift is the vacuum step of a blank, which is the same stack with a layer of HfO₂, less this stack's. The learned potential is poor for open 4f shells, so it melted Y in place of Gd, and only the DFT relaxation tells the two apart. There Gd is trivalent, with its 4f electrons held in the core, so their levels are left out of the gap. Our DFT code has no PAW file of Eu, Gd or Yb with 4f in the core, so VASP calculated these cells. The undoped ones are our DFT code's.", "check_against_measurements": "This method missed its check: for six elements, differences between mean shifts were 0.32 V off, where 0.25 was allowed and predicting no change gives 0.44. That supports a large change's direction, and not its size. The other quantities are unchecked. Measured with Gd alone, in other stacks: about −0.35 V from a cap of unknown dose, though +0.11 V without the gate's silicon overlayer (Caraveo-Frescas et al., Applied Physics Letters, 2012). No measured shift was compared for Th.", "limits": "There is no silicon channel, gate metal or fixed charge, and the layer was put at the interface by hand. The potentials have no explicit long-range electrostatics. PET-MAD's energies favour large dipoles more than r²SCAN's do, so it probably exaggerates differences between layers. The slab's free faces can set its gap. The melt's height is fixed by an assumed volume for each oxide, which the added thickness mostly repeats.", "note": "This is one small glass. Its step scatters from glass to glass by 0.6 to 1.2 V, depending on the layer, so only the mean of many is a prediction. A state's shares are of its weight inside VASP's PAW spheres, and another division would give other shares.", "zero_of_the_shifts": "The blank only adds HfO₂ to HfO₂, which should shift nothing, yet its vacuum step lies 0.26 ± 0.05 V from that of the stack with no layer, for an unknown cause. So the zero of these shifts is unsure by about that much, and those from the blank were mostly more negative than the measured ones.", "threshold_shift_of_all_cells_V": {"mean": -0.355, "standard_error": 0.073, "cells": 128, "mean_from_the_stack_with_no_layer": -0.09}, "r2SCAN": {"vacuum_step_hafnia_less_silica_eV": -0.855, "slab_gap_eV": 4.137, "highest_filled_state_shares": {"O": 0.93, "Si": 0.0, "Hf": 0.04, "Gd": 0.03, "Th": 0.01}, "lowest_empty_state_shares": {"O": 0.12, "Si": 0.0, "Hf": 0.86, "Gd": 0.01, "Th": 0.01}, "threshold_shift_V": 0.401, "largest_force_left_eV_per_angstrom": 0.095, "dopants": {"Gd": {"effective_coordination_number": 4.98, "oxygen_bond_angstrom": 2.289, "share_of_its_oxygens_on_Si": 0.4, "share_of_its_oxygens_on_Hf": 0.52}, "Th": {"effective_coordination_number": 5.52, "oxygen_bond_angstrom": 2.328, "share_of_its_oxygens_on_Si": 0.45, "share_of_its_oxygens_on_Hf": 0.36}}, "Si_O_Si_bridges": 42, "oxygens_on_one_Si": 12, "O_O_bonds": 0}, "structure_from_the_learned_potentials": {"cell_angstrom": [10.5, 10.5, 30.0], "elements": "O O Si Si Si O O O Si O O Si O O Si O Si O Si Si O O O O O Si O Si O O O O Si O Si Si O O Si O O O O Si O O O O O O Si O O Si O O O O O O Si O Si O Si Si O O O Si Si O O O O O O O Hf O O Hf O Hf O Hf Hf O Hf O Hf Hf O O Hf O O O Hf O O O O O O Hf O O Hf O O Hf O O Hf O Hf O Hf O Hf Hf Hf O Hf O Hf O O O Hf O O O O O O O O O Hf O O Hf O O O Gd O O Gd O Gd Gd O O Th Gd O Gd O O Th O O", "tags": "111000111001100110111010000111100000001000100111101011110011111010111000221111211121221112211211222122211221112111112111122122111212121122111112111111111111111111111", "positions_angstrom": [[6.408, 9.33, 10.818], [10.267, 1.268, 9.579], [1.167, 3.588, 11.694], [5.177, 0.056, 7.097], [10.236, 8.836, 7.483], [8.065, 0.122, 8.796], [8.046, 5.162, 11.801], [10.102, 8.505, 14.284], [5.952, 2.601, 11.567], [1.141, 4.42, 7.877], [4.697, 5.555, 5.916], [1.079, 6.585, 11.123], [4.452, 5.73, 13.943], [2.021, 5.082, 5.512], [1.091, 3.98, 6.31], [10.047, 6.876, 11.524], [1.166, 5.752, 17.071], [6.965, 6.523, 7.06], [9.369, 10.422, 9.726], [4.827, 4.972, 9.736], [1.106, 6.44, 9.52], [5.476, 10.496, 8.66], [8.204, 6.724, 9.552], [4.266, 1.364, 6.698], [8.49, 2.088, 7.067], [3.159, 6.142, 6.042], [2.283, 10.496, 5.726], [5.245, 10.298, 10.276], [2.09, 7.812, 11.531], [3.225, 4.713, 9.522], [5.041, 6.363, 10.502], [9.384, 10.019, 6.687], [2.674, 8.983, 6.24], [4.204, 9.258, 6.818], [2.622, 1.268, 6.71], [8.585, 3.684, 6.724], [8.774, 4.814, 7.904], [2.877, 6.382, 7.629], [1.392, 1.275, 9.697], [6.706, 0.15, 6.491], [2.934, 7.616, 5.358], [1.292, 8.655, 7.072], [5.719, 1.12, 15.387], [8.154, 0.487, 7.218], [1.854, 2.555, 6.132], [7.646, 7.671, 12.084], [8.958, 3.34, 13.699], [0.687, 5.687, 18.691], [5.381, 3.822, 10.731], [9.471, 7.399, 7.29], [8.703, 3.695, 12.149], [7.084, 4.106, 6.133], [7.258, 10.106, 13.249], [0.518, 9.812, 14.169], [5.354, 1.263, 10.899], [8.953, 9.958, 11.21], [10.009, 3.853, 5.877], [5.543, 4.683, 8.28], [4.387, 8.577, 14.195], [1.811, 2.613, 10.518], [8.493, 6.581, 11.151], [10.08, 3.616, 11.317], [2.368, 9.437, 11.58], [2.164, 1.002, 8.27], [7.618, 9.349, 11.919], [2.068, 5.464, 8.693], [1.511, 3.061, 13.151], [3.961, 9.537, 11.104], [10.154, 0.69, 14.063], [8.352, 6.4, 7.922], [6.032, 5.204, 6.806], [10.206, 9.215, 9.064], [9.477, 3.34, 22.997], [1.971, 10.201, 22.378], [10.278, 5.179, 20.971], [10.012, 3.287, 19.076], [5.63, 5.694, 18.896], [7.211, 0.586, 18.428], [3.414, 8.601, 22.827], [1.84, 9.854, 13.067], [7.625, 4.704, 20.839], [7.929, 9.246, 18.949], [10.056, 8.684, 24.642], [5.962, 3.719, 21.591], [2.002, 1.606, 24.303], [3.183, 1.564, 22.64], [3.841, 8.953, 19.06], [5.12, 5.683, 21.72], [6.207, 2.0, 17.138], [4.231, 3.383, 22.793], [8.789, 1.422, 22.792], [0.687, 0.012, 20.689], [6.391, 6.671, 16.093], [6.913, 4.757, 23.538], [6.058, 10.303, 21.732], [2.328, 3.266, 18.827], [9.868, 7.034, 22.756], [7.315, 7.748, 24.568], [6.039, 6.621, 23.616], [8.934, 8.815, 17.241], [9.982, 10.176, 22.502], [1.607, 3.556, 22.504], [2.083, 8.652, 24.457], [6.878, 1.908, 21.901], [10.165, 1.747, 21.187], [0.728, 6.927, 24.217], [1.825, 6.816, 22.518], [7.692, 9.292, 20.965], [6.396, 6.894, 20.421], [4.809, 3.707, 17.398], [1.994, 5.032, 24.526], [6.676, 4.995, 17.125], [2.606, 5.003, 20.707], [0.517, 4.596, 16.142], [9.048, 1.745, 18.13], [5.822, 8.52, 19.28], [8.822, 5.244, 22.758], [8.203, 1.72, 16.305], [1.005, 3.479, 20.463], [7.533, 3.384, 18.304], [1.516, 6.867, 20.36], [3.126, 5.177, 22.818], [0.614, 3.389, 24.198], [2.824, 5.529, 16.924], [8.484, 8.544, 23.163], [9.998, 1.424, 24.485], [3.712, 4.876, 18.778], [3.088, 6.969, 18.994], [5.586, 2.621, 13.129], [7.482, 10.338, 23.161], [3.563, 1.675, 19.214], [10.018, 5.215, 24.538], [8.622, 5.572, 17.291], [5.499, 8.392, 22.38], [7.53, 6.9, 22.181], [6.505, 3.649, 15.648], [4.044, 6.768, 23.878], [4.41, 0.025, 23.065], [3.685, 8.822, 17.045], [9.661, 0.009, 19.181], [8.996, 5.054, 19.234], [2.198, 1.692, 20.851], [4.767, 3.151, 20.054], [0.79, 10.274, 24.091], [2.187, 10.366, 19.03], [1.463, 9.973, 15.531], [2.903, 2.112, 15.265], [0.581, 9.515, 17.521], [1.661, 10.429, 10.557], [8.121, 7.045, 19.447], [4.994, 7.234, 12.447], [4.461, 0.905, 17.636], [7.604, 1.56, 14.189], [4.49, 3.617, 14.7], [0.493, 8.521, 20.052], [1.626, 5.18, 11.714], [0.6, 2.529, 15.16], [4.285, 7.052, 15.751], [0.665, 7.243, 16.634], [9.063, 7.264, 15.814], [0.216, 1.294, 17.115], [4.58, 0.256, 20.356], [3.768, 10.488, 15.388], [7.609, 2.573, 11.601], [3.096, 8.321, 20.915]]}, "structure_after_r2SCAN": {"cell_angstrom": [10.5, 10.5, 30.0], "elements": "O O Si Si Si O O O Si O O Si O O Si O Si O Si Si O O O O O Si O Si O O O O Si O Si Si O O Si O O O O Si O O O O O O Si O O Si O O O O O O Si O Si O Si Si O O O Si Si O O O O O O O Hf O O Hf O Hf O Hf Hf O Hf O Hf Hf O O Hf O O O Hf O O O O O O Hf O O Hf O O Hf O O Hf O Hf O Hf O Hf Hf Hf O Hf O Hf O O O Hf O O O O O O O O O Hf O O Hf O O O Gd O O Gd O Gd Gd O O Th Gd O Gd O O Th O O", "tags": "111000111001100110111010000111100000001000100111101011110011111010111000221111211121221112211211222122211221112111112111122122111212121122111112111111111111111111111", "positions_angstrom": [[6.468, 9.332, 10.83], [10.287, 1.287, 9.573], [1.275, 3.626, 11.63], [5.177, 0.056, 7.097], [10.236, 8.836, 7.483], [8.065, 0.122, 8.796], [8.128, 5.181, 11.75], [10.348, 8.558, 14.132], [6.075, 2.633, 11.526], [1.141, 4.42, 7.877], [4.697, 5.555, 5.916], [1.142, 6.613, 11.112], [4.717, 5.82, 13.894], [2.021, 5.082, 5.512], [1.091, 3.98, 6.31], [10.114, 6.91, 11.521], [1.471, 5.807, 16.906], [6.965, 6.523, 7.06], [9.39, 10.443, 9.711], [4.836, 4.974, 9.729], [1.109, 6.445, 9.51], [5.476, 10.496, 8.66], [8.237, 6.754, 9.538], [4.266, 1.364, 6.698], [8.49, 2.088, 7.067], [3.159, 6.142, 6.042], [2.283, 10.496, 5.726], [5.321, 10.318, 10.269], [2.15, 7.844, 11.477], [3.23, 4.718, 9.52], [5.07, 6.388, 10.432], [9.384, 10.019, 6.687], [2.674, 8.983, 6.24], [4.204, 9.258, 6.818], [2.622, 1.268, 6.71], [8.585, 3.684, 6.724], [8.774, 4.814, 7.904], [2.877, 6.382, 7.629], [1.413, 1.286, 9.687], [6.706, 0.15, 6.491], [2.934, 7.616, 5.358], [1.292, 8.655, 7.072], [5.988, 1.196, 15.336], [8.154, 0.487, 7.218], [1.854, 2.555, 6.132], [7.727, 7.679, 12.057], [9.149, 3.382, 13.571], [1.031, 5.768, 18.538], [5.419, 3.829, 10.71], [9.471, 7.399, 7.29], [8.833, 3.726, 12.038], [7.084, 4.106, 6.133], [7.367, 10.068, 13.27], [0.709, 9.898, 14.052], [5.48, 1.27, 10.901], [9.004, 9.995, 11.204], [10.009, 3.853, 5.877], [5.543, 4.683, 8.28], [4.568, 8.662, 14.136], [1.893, 2.616, 10.468], [8.575, 6.6, 11.12], [10.203, 3.704, 11.188], [2.452, 9.452, 11.495], [2.164, 1.002, 8.27], [7.696, 9.354, 11.916], [2.068, 5.464, 8.693], [1.642, 3.061, 13.061], [4.029, 9.562, 11.031], [10.293, 0.743, 13.94], [8.352, 6.4, 7.922], [6.032, 5.204, 6.806], [10.206, 9.215, 9.064], [9.838, 3.4, 22.802], [2.332, 10.26, 22.184], [10.642, 5.242, 20.81], [10.34, 3.374, 18.93], [5.959, 5.774, 18.742], [7.528, 0.652, 18.347], [3.775, 8.66, 22.632], [2.023, 9.938, 12.977], [7.996, 4.755, 20.678], [8.253, 9.311, 18.797], [10.416, 8.744, 24.447], [6.331, 3.785, 21.416], [2.363, 1.665, 24.108], [3.544, 1.624, 22.446], [4.166, 9.068, 18.916], [5.49, 5.748, 21.543], [6.537, 2.055, 17.055], [4.592, 3.442, 22.598], [9.149, 1.481, 22.598], [1.041, 0.076, 20.519], [6.766, 6.727, 15.978], [7.273, 4.816, 23.343], [6.411, 10.381, 21.571], [2.672, 3.35, 18.677], [10.229, 7.094, 22.561], [7.675, 7.807, 24.374], [6.4, 6.68, 23.422], [9.224, 8.883, 17.092], [10.343, 10.235, 22.307], [1.967, 3.616, 22.309], [2.444, 8.712, 24.262], [7.23, 1.972, 21.715], [10.506, 1.804, 20.987], [1.089, 6.986, 24.022], [2.186, 6.876, 22.324], [7.985, 9.286, 20.803], [6.732, 7.004, 20.264], [5.127, 3.783, 17.248], [2.355, 5.091, 24.332], [7.024, 5.032, 17.013], [2.965, 5.089, 20.528], [0.821, 4.64, 15.999], [9.366, 1.796, 18.068], [6.139, 8.604, 19.076], [9.182, 5.304, 22.563], [8.522, 1.763, 16.241], [1.347, 3.552, 20.286], [7.842, 3.434, 18.186], [1.884, 6.932, 20.184], [3.486, 5.237, 22.623], [0.975, 3.448, 24.003], [3.129, 5.571, 16.786], [8.845, 8.603, 22.968], [10.358, 1.483, 24.29], [4.052, 4.96, 18.627], [3.453, 7.05, 18.816], [5.772, 2.663, 13.096], [7.842, 10.397, 22.966], [3.885, 1.763, 19.079], [10.379, 5.274, 24.343], [8.956, 5.606, 17.171], [5.859, 8.452, 22.185], [7.889, 6.959, 22.001], [6.85, 3.693, 15.555], [4.404, 6.827, 23.684], [4.77, 0.084, 22.87], [3.86, 8.948, 16.924], [9.962, 0.03, 19.081], [9.351, 5.136, 19.095], [2.532, 1.783, 20.692], [5.115, 3.223, 19.891], [1.15, 10.333, 23.896], [2.528, 10.462, 18.918], [1.663, 10.132, 15.389], [3.124, 2.182, 15.191], [0.915, 9.515, 17.397], [1.685, 10.412, 10.491], [8.443, 7.112, 19.288], [5.179, 7.316, 12.372], [4.796, 0.946, 17.551], [7.862, 1.577, 14.121], [4.735, 3.713, 14.709], [0.884, 8.586, 19.863], [1.721, 5.224, 11.708], [0.823, 2.552, 15.09], [4.602, 7.141, 15.708], [0.963, 7.291, 16.465], [9.276, 7.31, 15.647], [0.517, 1.358, 17.074], [4.897, 0.352, 20.236], [4.013, 10.594, 15.281], [7.735, 2.617, 11.467], [3.457, 8.382, 20.737]]}, "run_times": ["melt and quench of 2 cells with the learned potential PET-MAD, 64 runs (165 atoms): 2,091 to 6,829 s each on 4 vCPUs (AMD EPYC, Intel Xeon).", "r²SCAN relaxation in VASP, 128 runs (165 atoms): 1,042 to 4,880 s each on 16 vCPUs (AMD EPYC, Intel Xeon).", "HSE06 single point in VASP, 4 runs (165 atoms): 1,781 to 2,546 s each on 16 vCPUs (AMD EPYC)."]}